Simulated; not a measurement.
{"material": "amorphous GeO₂ on 4H-SiC", "family": "amorphous insulators on GaN and silicon carbide", "design": {"channel": "4H-SiC", "host": "Ge", "guest": null, "share": 0.3, "nitrogen": 0}, "what": "one periodic stack of amorphous GeO₂ and 4H-SiC(0001), with two interfaces", "formula": "C120Ge35H24O82Si120", "method": "Quenched from the melt with the learned potential PET-MAD, and partly relaxed in r²SCAN with the channel's inner planes held. The barriers use this stack's line-up, HSE06 edges for the channel, and dielectric-dependent PBE0 edges for the vibrating glass. The channel is two mirrored halves, whose backs are capped with hydrogen and face each other across a gap.", "check_against_measurements": {"summary": "Barriers for holes were compared with 18 photoemission values from three groups, mostly of simple oxides on GaN. A change of insulator within one group's values was 0.63 eV off, against 1.03 eV for predicting no change, but among the metal oxides alone it was hardly better than predicting no change. Barriers for electrons failed the same check (1.6 eV off, no better than no change), and oxynitrides, the interface's own dipole and the other properties are unchecked.", "properties": {"barrier for holes": {"bar": "missed, with an error in a change of 0.63 eV, where 0.5 was allowed and predicting no change gives 1.03", "least_change_taken_as_resolved": "0.65 eV"}}, "failed": {"barrier for electrons": "an error in a change of 1.63 eV, against a bar of 0.50 and 1.60 for predicting no change"}}, "known_limit": "Against 12 measured cases on GaN and SiC, ten of this method's conduction edges were within about 0.8 eV, as often high as low. MgO's was about 3 eV too low, and that of an oxide of Al and Ti 1.5 eV too high. So a change in the barrier for electrons between insulators was no better than predicting none.", "caveats": ["By our own rule, a cell is partly crystallised if its cations' strongest Bragg peak is over half a perfect crystal's. Glassy ones have 0.15 to 0.4 of it, and some lie between.", "The hybrid's gaps of these glasses can miss those of real films by about 2 eV either way. Silica's is 9.9 eV against a measured 8.9 (Afanas'ev and Stesmans, 2000), and MgO's barriers on GaN are 2.3 eV for holes and 0.1 for electrons, against a measured 1.2 and 2.8 (Supardan and colleagues, 2019)."], "quench_ps": 14.1, "partly_crystallised": false, "strongest_bragg_peak_of_the_cations": 0.233, "barriers_ev": {"electrons": 0.29, "holes": 3.218}, "r2scan_gap_at_one_k_point_ev": 2.598, "largest_force_left_ev_angstrom": 0.049, "structure_from_learned_potential": {"lattice_angstrom": [[9.228, 5.328, 0.0], [-9.228, 5.328, 0.0], [0.0, 0.0, 46.921]], "sites_fractional": [["Si", 0.9979, 0.5009, 0.5844], ["Si", 0.1655, 0.8301, 0.5834], ["Si", 0.997, 0.0004, 0.5853], ["Si", 0.1668, 0.3323, 0.5832], ["Si", 0.3294, 0.6583, 0.5824], ["Si", 0.3322, 0.1665, 0.584], ["Si", 0.5018, 0.5013, 0.583], ["Si", 0.6616, 0.8364, 0.5848], ["Si", 0.4918, 0.9957, 0.5835], ["Si", 0.6646, 0.3376, 0.585], ["Si", 0.8313, 0.6677, 0.5837], ["Si", 0.8314, 0.1685, 0.5842], ["C", 0.165, 0.664, 0.5701], ["C", 0.3292, 0.9992, 0.5701], ["C", 0.1642, 0.1645, 0.571], ["C", 0.3337, 0.4964, 0.5695], ["C", 0.4948, 0.8306, 0.5704], ["C", 0.4987, 0.3333, 0.5704], ["C", 0.666, 0.6708, 0.5706], ["C", 0.8309, 0.0006, 0.5713], ["C", 0.662, 0.1669, 0.5721], ["C", 0.8318, 0.5004, 0.5706], ["C", 0.9991, 0.8339, 0.5716], ["C", 0.9993, 0.3343, 0.5709], ["Si", 0.1661, 0.666, 0.5302], ["Si", 0.3326, 0.9999, 0.5302], ["Si", 0.166, 0.166, 0.5306], ["Si", 0.3336, 0.4992, 0.5298], ["Si", 0.4993, 0.8328, 0.5303], ["Si", 0.4999, 0.3332, 0.5304], ["Si", 0.6666, 0.6677, 0.5305], ["Si", 0.833, 1.0, 0.5308], ["Si", 0.6658, 0.167, 0.531], ["Si", 0.833, 0.4999, 0.5305], ["Si", 0.9997, 0.8336, 0.5308], ["Si", 0.9998, 0.3336, 0.5306], ["C", 0.1667, 0.5, 0.5171], ["C", 0.3333, 0.8333, 0.5171], ["C", 0.1667, 1.0, 0.5171], ["C", 0.3333, 0.3333, 0.5171], ["C", 0.5, 0.6667, 0.5171], ["C", 0.5, 0.1667, 0.5171], ["C", 0.6667, 0.5, 0.5171], ["C", 0.8333, 0.8333, 0.5171], ["C", 0.6667, 1.0, 0.5171], ["C", 0.8333, 0.3333, 0.5171], ["C", 0.0, 0.6667, 0.5171], ["C", 0.0, 0.1667, 0.5171], ["Si", 0.1667, 0.5, 0.4767], ["Si", 0.3333, 0.8333, 0.4767], ["Si", 0.1667, 1.0, 0.4767], ["Si", 0.3333, 0.3333, 0.4767], ["Si", 0.5, 0.6667, 0.4767], ["Si", 0.5, 0.1667, 0.4767], ["Si", 0.6667, 0.5, 0.4767], ["Si", 0.8333, 0.8333, 0.4767], ["Si", 0.6667, 1.0, 0.4767], ["Si", 0.8333, 0.3333, 0.4767], ["Si", 0.0, 0.6667, 0.4767], ["Si", 0.0, 0.1667, 0.4767], ["C", 0.1667, 0.6667, 0.4633], ["C", 0.3333, 0.0, 0.4633], ["C", 0.1667, 0.1667, 0.4633], ["C", 0.3333, 0.5, 0.4633], ["C", 0.5, 0.8333, 0.4633], ["C", 0.5, 0.3333, 0.4633], ["C", 0.6667, 0.6667, 0.4633], ["C", 0.8333, 0.0, 0.4633], ["C", 0.6667, 0.1667, 0.4633], ["C", 0.8333, 0.5, 0.4633], ["C", 0.0, 0.8333, 0.4633], ["C", 0.0, 0.3333, 0.4633], ["Si", 0.1667, 0.6667, 0.4231], ["Si", 0.3333, 0.0, 0.4231], ["Si", 0.1667, 0.1667, 0.4231], ["Si", 0.3333, 0.5, 0.4231], ["Si", 0.5, 0.8333, 0.4231], ["Si", 0.5, 0.3333, 0.4231], ["Si", 0.6667, 0.6667, 0.4231], ["Si", 0.8333, 0.0, 0.4231], ["Si", 0.6667, 0.1667, 0.4231], ["Si", 0.8333, 0.5, 0.4231], ["Si", 0.0, 0.8333, 0.4231], ["Si", 0.0, 0.3333, 0.4231], ["C", 1.0, 0.5, 0.4098], ["C", 0.1667, 0.8333, 0.4098], ["C", 0.0, 0.0, 0.4098], ["C", 0.1667, 0.3333, 0.4098], ["C", 0.3333, 0.6667, 0.4098], ["C", 0.3333, 0.1667, 0.4098], ["C", 0.5, 0.5, 0.4098], ["C", 0.6667, 0.8333, 0.4098], ["C", 0.5, 1.0, 0.4098], ["C", 0.6667, 0.3333, 0.4098], ["C", 0.8333, 0.6667, 0.4098], ["C", 0.8333, 0.1667, 0.4098], ["Si", 1.0, 0.5, 0.3694], ["Si", 0.1667, 0.8333, 0.3694], ["Si", 0.0, 0.0, 0.3694], ["Si", 0.1667, 0.3333, 0.3694], ["Si", 0.3333, 0.6667, 0.3694], ["Si", 0.3333, 0.1667, 0.3694], ["Si", 0.5, 0.5, 0.3694], ["Si", 0.6667, 0.8333, 0.3694], ["Si", 0.5, 1.0, 0.3694], ["Si", 0.6667, 0.3333, 0.3694], ["Si", 0.8333, 0.6667, 0.3694], ["Si", 0.8333, 0.1667, 0.3694], ["C", 0.1667, 0.6667, 0.356], ["C", 0.3333, 0.0, 0.356], ["C", 0.1667, 0.1667, 0.356], ["C", 0.3333, 0.5, 0.356], ["C", 0.5, 0.8333, 0.356], ["C", 0.5, 0.3333, 0.356], ["C", 0.6667, 0.6667, 0.356], ["C", 0.8333, 0.0, 0.356], ["C", 0.6667, 0.1667, 0.356], ["C", 0.8333, 0.5, 0.356], ["C", 0.0, 0.8333, 0.356], ["C", 0.0, 0.3333, 0.356], ["H", 0.1667, 0.6667, 0.3332], ["H", 0.3333, 0.0, 0.3332], ["H", 0.1667, 0.1667, 0.3332], ["H", 0.3333, 0.5, 0.3332], ["H", 0.5, 0.8333, 0.3332], ["H", 0.5, 0.3333, 0.3332], ["H", 0.6667, 0.6667, 0.3332], ["H", 0.8333, 0.0, 0.3332], ["H", 0.6667, 0.1667, 0.3332], ["H", 0.8333, 0.5, 0.3332], ["H", 0.0, 0.8333, 0.3332], ["H", 0.0, 0.3333, 0.3332], ["Si", 0.0002, 0.5034, 0.9997], ["Si", 0.1731, 0.8386, 0.9989], ["Si", 0.0031, 0.0035, 0.9991], ["Si", 0.1692, 0.3382, 0.9999], ["Si", 0.3348, 0.6701, 0.0014], ["Si", 0.3385, 0.1745, 0.9992], ["Si", 0.5004, 0.5041, 0.0003], ["Si", 0.668, 0.8358, 0.0005], ["Si", 0.5016, 0.0027, 0.0004], ["Si", 0.6694, 0.3377, 0.0003], ["Si", 0.8357, 0.6692, 0.0003], ["Si", 0.8318, 0.1662, 0.999], ["C", 0.1672, 0.6695, 0.0132], ["C", 0.3364, 0.0057, 0.0128], ["C", 0.1692, 0.1706, 0.0126], ["C", 0.3342, 0.5027, 0.0145], ["C", 0.5014, 0.8363, 0.0141], ["C", 0.5031, 0.3384, 0.0133], ["C", 0.6686, 0.6696, 0.013], ["C", 0.8359, 0.0025, 0.0132], ["C", 0.6681, 0.1696, 0.0133], ["C", 0.8351, 0.5029, 0.0142], ["C", 0.0038, 0.8367, 0.0124], ["C", 0.9993, 0.3343, 0.012], ["Si", 0.1664, 0.6672, 0.0535], ["Si", 0.3338, 0.001, 0.0533], ["Si", 0.1671, 0.1673, 0.0532], ["Si", 0.3334, 0.5002, 0.0541], ["Si", 0.5003, 0.8339, 0.0539], ["Si", 0.5004, 0.3341, 0.0536], ["Si", 0.6669, 0.6671, 0.0536], ["Si", 0.834, 0.0006, 0.0534], ["Si", 0.667, 0.1672, 0.0535], ["Si", 0.8337, 0.5004, 0.0539], ["Si", 0.0008, 0.834, 0.0531], ["Si", 0.9995, 0.3332, 0.0531], ["C", 0.1667, 0.5, 0.067], ["C", 0.3333, 0.8333, 0.067], ["C", 0.1667, 1.0, 0.067], ["C", 0.3333, 0.3333, 0.067], ["C", 0.5, 0.6667, 0.067], ["C", 0.5, 0.1667, 0.067], ["C", 0.6667, 0.5, 0.067], ["C", 0.8333, 0.8333, 0.067], ["C", 0.6667, 1.0, 0.067], ["C", 0.8333, 0.3333, 0.067], ["C", 0.0, 0.6667, 0.067], ["C", 0.0, 0.1667, 0.067], ["Si", 0.1667, 0.5, 0.1073], ["Si", 0.3333, 0.8333, 0.1073], ["Si", 0.1667, 1.0, 0.1073], ["Si", 0.3333, 0.3333, 0.1073], ["Si", 0.5, 0.6667, 0.1073], ["Si", 0.5, 0.1667, 0.1073], ["Si", 0.6667, 0.5, 0.1073], ["Si", 0.8333, 0.8333, 0.1073], ["Si", 0.6667, 1.0, 0.1073], ["Si", 0.8333, 0.3333, 0.1073], ["Si", 0.0, 0.6667, 0.1073], ["Si", 0.0, 0.1667, 0.1073], ["C", 0.1667, 0.6667, 0.1208], ["C", 0.3333, 0.0, 0.1208], ["C", 0.1667, 0.1667, 0.1208], ["C", 0.3333, 0.5, 0.1208], ["C", 0.5, 0.8333, 0.1208], ["C", 0.5, 0.3333, 0.1208], ["C", 0.6667, 0.6667, 0.1208], ["C", 0.8333, 0.0, 0.1208], ["C", 0.6667, 0.1667, 0.1208], ["C", 0.8333, 0.5, 0.1208], ["C", 0.0, 0.8333, 0.1208], ["C", 0.0, 0.3333, 0.1208], ["Si", 0.1667, 0.6667, 0.161], ["Si", 0.3333, 0.0, 0.161], ["Si", 0.1667, 0.1667, 0.161], ["Si", 0.3333, 0.5, 0.161], ["Si", 0.5, 0.8333, 0.161], ["Si", 0.5, 0.3333, 0.161], ["Si", 0.6667, 0.6667, 0.161], ["Si", 0.8333, 0.0, 0.161], ["Si", 0.6667, 0.1667, 0.161], ["Si", 0.8333, 0.5, 0.161], ["Si", 0.0, 0.8333, 0.161], ["Si", 0.0, 0.3333, 0.161], ["C", 1.0, 0.5, 0.1743], ["C", 0.1667, 0.8333, 0.1743], ["C", 0.0, 0.0, 0.1743], ["C", 0.1667, 0.3333, 0.1743], ["C", 0.3333, 0.6667, 0.1743], ["C", 0.3333, 0.1667, 0.1743], ["C", 0.5, 0.5, 0.1743], ["C", 0.6667, 0.8333, 0.1743], ["C", 0.5, 1.0, 0.1743], ["C", 0.6667, 0.3333, 0.1743], ["C", 0.8333, 0.6667, 0.1743], ["C", 0.8333, 0.1667, 0.1743], ["Si", 1.0, 0.5, 0.2146], ["Si", 0.1667, 0.8333, 0.2146], ["Si", 0.0, 0.0, 0.2146], ["Si", 0.1667, 0.3333, 0.2146], ["Si", 0.3333, 0.6667, 0.2146], ["Si", 0.3333, 0.1667, 0.2146], ["Si", 0.5, 0.5, 0.2146], ["Si", 0.6667, 0.8333, 0.2146], ["Si", 0.5, 1.0, 0.2146], ["Si", 0.6667, 0.3333, 0.2146], ["Si", 0.8333, 0.6667, 0.2146], ["Si", 0.8333, 0.1667, 0.2146], ["C", 0.1667, 0.6667, 0.2281], ["C", 0.3333, 0.0, 0.2281], ["C", 0.1667, 0.1667, 0.2281], ["C", 0.3333, 0.5, 0.2281], ["C", 0.5, 0.8333, 0.2281], ["C", 0.5, 0.3333, 0.2281], ["C", 0.6667, 0.6667, 0.2281], ["C", 0.8333, 0.0, 0.2281], ["C", 0.6667, 0.1667, 0.2281], ["C", 0.8333, 0.5, 0.2281], ["C", 0.0, 0.8333, 0.2281], ["C", 0.0, 0.3333, 0.2281], ["H", 0.1667, 0.6667, 0.2509], ["H", 0.3333, 0.0, 0.2509], ["H", 0.1667, 0.1667, 0.2509], ["H", 0.3333, 0.5, 0.2509], ["H", 0.5, 0.8333, 0.2509], ["H", 0.5, 0.3333, 0.2509], ["H", 0.6667, 0.6667, 0.2509], ["H", 0.8333, 0.0, 0.2509], ["H", 0.6667, 0.1667, 0.2509], ["H", 0.8333, 0.5, 0.2509], ["H", 0.0, 0.8333, 0.2509], ["H", 0.0, 0.3333, 0.2509], ["O", 0.1788, 0.3355, 0.618], ["O", 0.4706, 0.9774, 0.6181], ["O", 0.4043, 0.6211, 0.7176], ["Ge", 0.9893, 0.8728, 0.7514], ["O", 0.7131, 0.5468, 0.8165], ["Ge", 0.8337, 0.2133, 0.7934], ["O", 0.9463, 0.4707, 0.7195], ["O", 0.3772, 0.0605, 0.9177], ["Ge", 0.7195, 0.8781, 0.8966], ["O", 0.4729, 0.5167, 0.8614], ["O", 0.3505, 0.1901, 0.9648], ["O", 0.1563, 0.9591, 0.7691], ["Ge", 0.0384, 0.0111, 0.9281], ["O", 0.8124, 0.1475, 0.9638], ["Ge", 0.9956, 0.0309, 0.6567], ["O", 0.9869, 0.5058, 0.9646], ["Ge", 0.919, 0.5122, 0.8845], ["O", 0.3271, 0.6807, 0.8595], ["Ge", 0.1933, 0.653, 0.8834], ["O", 0.6301, 0.0386, 0.664], ["Ge", 0.6677, 0.5157, 0.6358], ["O", 0.5065, 0.2605, 0.8375], ["O", 0.0585, 0.4722, 0.8934], ["O", 0.3239, 0.6343, 0.617], ["O", 0.0005, 0.5101, 0.619], ["O", 0.3343, 0.6642, 0.9664], ["O", 0.7838, 0.4001, 0.8615], ["Ge", 0.4545, 0.0843, 0.8267], ["O", 0.4947, 0.3719, 0.9116], ["O", 0.514, 0.507, 0.6182], ["O", 0.8597, 0.783, 0.7779], ["O", 0.7333, 0.2876, 0.8068], ["O", 0.182, 0.3576, 0.9649], ["Ge", 0.3334, 0.5141, 0.9513], ["Ge", 0.7494, 0.7376, 0.686], ["Ge", 0.408, 0.6035, 0.8389], ["O", 0.6214, 0.9499, 0.914], ["O", 0.2899, 0.9765, 0.6663], ["O", 0.4852, 0.5082, 0.9654], ["Ge", 0.2623, 0.9223, 0.7915], ["O", 0.7072, 0.564, 0.6717], ["Ge", 0.9948, 0.4983, 0.6563], ["O", 0.4974, 0.4406, 0.7161], ["O", 0.3834, 0.7817, 0.6601], ["O", 0.9201, 0.8624, 0.6732], ["Ge", 0.0493, 0.6558, 0.712], ["Ge", 0.2368, 0.8881, 0.9286], ["O", 0.2007, 0.5078, 0.7606], ["Ge", 0.6895, 0.3847, 0.8306], ["O", 0.0729, 0.8742, 0.9173], ["Ge", 0.5694, 0.8623, 0.6513], ["O", 0.6376, 0.263, 0.7205], ["O", 0.7752, 0.4909, 0.7615], ["Ge", 0.3236, 0.1464, 0.6553], ["Ge", 0.1868, 0.1849, 0.738], ["O", 0.8193, 0.6606, 0.6185], ["O", 0.5387, 0.7527, 0.8197], ["Ge", 0.1826, 0.3878, 0.7875], ["O", 0.4859, 0.7941, 0.7579], ["O", 0.0511, 0.6809, 0.8699], ["Ge", 0.801, 0.1763, 0.6547], ["Ge", 0.3502, 0.4544, 0.7019], ["O", 0.194, 0.8455, 0.9647], ["Ge", 0.3618, 0.2108, 0.9275], ["O", 0.4498, 0.0558, 0.7889], ["Ge", 0.6573, 0.9907, 0.9499], ["O", 0.2259, 0.737, 0.7247], ["O", 0.0367, 0.6582, 0.6741], ["O", 0.4837, 0.2667, 0.6722], ["O", 0.6652, 0.8436, 0.9656], ["O", 0.137, 0.4703, 0.6655], ["O", 0.1884, 0.1777, 0.9177], ["O", 0.6532, 0.8501, 0.6194], ["O", 0.341, 0.1662, 0.6184], ["O", 0.3797, 0.4681, 0.6649], ["Ge", 0.8329, 0.5056, 0.9505], ["O", 0.8279, 0.2385, 0.7567], ["O", 0.6809, 0.3515, 0.9652], ["O", 0.2635, 0.9621, 0.8285], ["O", 0.5515, 0.0171, 0.8451], ["O", 0.3224, 0.1472, 0.7253], ["O", 0.2276, 0.7473, 0.7851], ["O", 0.1682, 0.8185, 0.6182], ["O", 0.889, 0.9927, 0.9108], ["O", 0.3021, 0.4683, 0.8155], ["O", 0.1867, 0.3138, 0.7142], ["O", 0.0138, 0.3074, 0.8045], ["O", 0.0115, 0.0318, 0.7352], ["O", 0.665, 0.3605, 0.6201], ["Ge", 0.2654, 0.4851, 0.6408], ["Ge", 0.794, 0.3668, 0.7408], ["O", 0.8348, 0.1792, 0.6184], ["O", 0.7577, 0.0317, 0.8036], ["O", 0.7217, 0.7545, 0.7229], ["O", 0.173, 0.1526, 0.6666], ["O", 0.564, 0.5847, 0.769], ["Ge", 0.7268, 0.5993, 0.7806], ["Ge", 0.3165, 0.8759, 0.641], ["Ge", 0.4979, 0.5284, 0.8981], ["O", 0.6576, 0.6945, 0.9044], ["O", 0.8202, 0.5108, 0.9143], ["O", 0.5103, 0.9985, 0.9654], ["O", 0.994, 0.0019, 0.6199], ["O", 0.2761, 0.7652, 0.9128], ["O", 0.3503, 0.5319, 0.9147], ["Ge", 0.4892, 0.2749, 0.7101], ["O", 0.8312, 0.3447, 0.6657], ["O", 0.0064, 0.0064, 0.9646], ["O", 0.2191, 0.2588, 0.7725], ["O", 0.9137, 0.1228, 0.6704], ["Ge", 0.5549, 0.6913, 0.7414], ["Ge", 0.6434, 0.9317, 0.8319], ["Ge", 0.2934, 0.6958, 0.7554], ["O", 0.9678, 0.752, 0.724], ["O", 0.6102, 0.7592, 0.6731], ["O", 0.7413, 0.9192, 0.8606], ["O", 0.8334, 0.6577, 0.9653]]}, "structure_after_r2scan": {"lattice_angstrom": [[9.228, 5.328, 0.0], [-9.228, 5.328, 0.0], [0.0, 0.0, 46.921]], "sites_fractional": [["Si", 0.9983, 0.499, 0.5842], ["Si", 0.166, 0.8281, 0.5834], ["Si", 0.9978, 0.9982, 0.5852], ["Si", 0.1674, 0.3301, 0.5831], ["Si", 0.33, 0.6563, 0.5826], ["Si", 0.3327, 0.1643, 0.5837], ["Si", 0.5017, 0.4993, 0.5828], ["Si", 0.6622, 0.834, 0.5847], ["Si", 0.4927, 0.9938, 0.5835], ["Si", 0.6651, 0.3354, 0.5848], ["Si", 0.8317, 0.666, 0.5837], ["Si", 0.8323, 0.1665, 0.5843], ["C", 0.1656, 0.6624, 0.5703], ["C", 0.33, 0.9973, 0.5701], ["C", 0.1646, 0.1626, 0.571], ["C", 0.3338, 0.4948, 0.5695], ["C", 0.4955, 0.8288, 0.5705], ["C", 0.4989, 0.3314, 0.5704], ["C", 0.6663, 0.6689, 0.5706], ["C", 0.8315, 0.9989, 0.5714], ["C", 0.663, 0.1649, 0.5723], ["C", 0.8324, 0.499, 0.5706], ["C", 0.9997, 0.8321, 0.5716], ["C", 0.9998, 0.3326, 0.5711], ["Si", 0.1663, 0.6658, 0.5302], ["Si", 0.3326, 0.9995, 0.5302], ["Si", 0.1661, 0.1656, 0.5306], ["Si", 0.3337, 0.499, 0.5298], ["Si", 0.4992, 0.8323, 0.5303], ["Si", 0.4999, 0.3329, 0.5303], ["Si", 0.6666, 0.6675, 0.5304], ["Si", 0.8331, 0.9996, 0.5309], ["Si", 0.6658, 0.1667, 0.531], ["Si", 0.8331, 0.4996, 0.5305], ["Si", 0.9999, 0.8332, 0.5308], ["Si", 1.0, 0.3333, 0.5306], ["C", 0.1667, 0.5, 0.5171], ["C", 0.3333, 0.8333, 0.5171], ["C", 0.1667, 1.0, 0.5171], ["C", 0.3333, 0.3333, 0.5171], ["C", 0.5, 0.6667, 0.5171], ["C", 0.5, 0.1667, 0.5171], ["C", 0.6667, 0.5, 0.5171], ["C", 0.8333, 0.8333, 0.5171], ["C", 0.6667, 1.0, 0.5171], ["C", 0.8333, 0.3333, 0.5171], ["C", 0.0, 0.6667, 0.5171], ["C", 0.0, 0.1667, 0.5171], ["Si", 0.1667, 0.5, 0.4767], ["Si", 0.3333, 0.8333, 0.4767], ["Si", 0.1667, 1.0, 0.4767], ["Si", 0.3333, 0.3333, 0.4767], ["Si", 0.5, 0.6667, 0.4767], ["Si", 0.5, 0.1667, 0.4767], ["Si", 0.6667, 0.5, 0.4767], ["Si", 0.8333, 0.8333, 0.4767], ["Si", 0.6667, 1.0, 0.4767], ["Si", 0.8333, 0.3333, 0.4767], ["Si", 0.0, 0.6667, 0.4767], ["Si", 0.0, 0.1667, 0.4767], ["C", 0.1667, 0.6667, 0.4633], ["C", 0.3333, 0.0, 0.4633], ["C", 0.1667, 0.1667, 0.4633], ["C", 0.3333, 0.5, 0.4633], ["C", 0.5, 0.8333, 0.4633], ["C", 0.5, 0.3333, 0.4633], ["C", 0.6667, 0.6667, 0.4633], ["C", 0.8333, 0.0, 0.4633], ["C", 0.6667, 0.1667, 0.4633], ["C", 0.8333, 0.5, 0.4633], ["C", 0.0, 0.8333, 0.4633], ["C", 0.0, 0.3333, 0.4633], ["Si", 0.1667, 0.6667, 0.4231], ["Si", 0.3333, 0.0, 0.4231], ["Si", 0.1667, 0.1667, 0.4231], ["Si", 0.3333, 0.5, 0.4231], ["Si", 0.5, 0.8333, 0.4231], ["Si", 0.5, 0.3333, 0.4231], ["Si", 0.6667, 0.6667, 0.4231], ["Si", 0.8333, 0.0, 0.4231], ["Si", 0.6667, 0.1667, 0.4231], ["Si", 0.8333, 0.5, 0.4231], ["Si", 0.0, 0.8333, 0.4231], ["Si", 0.0, 0.3333, 0.4231], ["C", 1.0, 0.5, 0.4098], ["C", 0.1667, 0.8333, 0.4098], ["C", 0.0, 0.0, 0.4098], ["C", 0.1667, 0.3333, 0.4098], ["C", 0.3333, 0.6667, 0.4098], ["C", 0.3333, 0.1667, 0.4098], ["C", 0.5, 0.5, 0.4098], ["C", 0.6667, 0.8333, 0.4098], ["C", 0.5, 1.0, 0.4098], ["C", 0.6667, 0.3333, 0.4098], ["C", 0.8333, 0.6667, 0.4098], ["C", 0.8333, 0.1667, 0.4098], ["Si", 1.0, 0.5, 0.3694], ["Si", 0.1667, 0.8333, 0.3694], ["Si", 0.0, 0.0, 0.3694], ["Si", 0.1667, 0.3333, 0.3694], ["Si", 0.3333, 0.6667, 0.3694], ["Si", 0.3333, 0.1667, 0.3694], ["Si", 0.5, 0.5, 0.3694], ["Si", 0.6667, 0.8333, 0.3694], ["Si", 0.5, 1.0, 0.3694], ["Si", 0.6667, 0.3333, 0.3694], ["Si", 0.8333, 0.6667, 0.3694], ["Si", 0.8333, 0.1667, 0.3694], ["C", 0.1667, 0.6667, 0.356], ["C", 0.3333, 0.0, 0.356], ["C", 0.1667, 0.1667, 0.356], ["C", 0.3333, 0.5, 0.356], ["C", 0.5, 0.8333, 0.356], ["C", 0.5, 0.3333, 0.356], ["C", 0.6667, 0.6667, 0.356], ["C", 0.8333, 0.0, 0.356], ["C", 0.6667, 0.1667, 0.356], ["C", 0.8333, 0.5, 0.356], ["C", 0.0, 0.8333, 0.356], ["C", 0.0, 0.3333, 0.356], ["H", 0.1667, 0.6667, 0.3332], ["H", 0.3333, 0.0, 0.3332], ["H", 0.1667, 0.1667, 0.3332], ["H", 0.3333, 0.5, 0.3332], ["H", 0.5, 0.8333, 0.3332], ["H", 0.5, 0.3333, 0.3332], ["H", 0.6667, 0.6667, 0.3332], ["H", 0.8333, 0.0, 0.3332], ["H", 0.6667, 0.1667, 0.3332], ["H", 0.8333, 0.5, 0.3332], ["H", 0.0, 0.8333, 0.3332], ["H", 0.0, 0.3333, 0.3332], ["Si", 1.0, 0.5021, 0.0001], ["Si", 0.1722, 0.8362, 0.9992], ["Si", 0.0023, 0.0015, 0.9993], ["Si", 0.1678, 0.3359, 0.0002], ["Si", 0.3342, 0.6687, 0.0013], ["Si", 0.3374, 0.1718, 0.9995], ["Si", 0.4997, 0.5021, 0.0005], ["Si", 0.6676, 0.8343, 0.0008], ["Si", 0.5008, 0.0012, 0.0006], ["Si", 0.6686, 0.336, 0.0006], ["Si", 0.8349, 0.6685, 0.0008], ["Si", 0.8312, 0.1648, 0.9992], ["C", 0.1671, 0.6681, 0.0133], ["C", 0.3354, 0.0036, 0.0129], ["C", 0.1685, 0.1688, 0.0126], ["C", 0.3335, 0.5013, 0.0145], ["C", 0.5007, 0.8348, 0.0141], ["C", 0.5022, 0.3365, 0.0133], ["C", 0.6676, 0.6681, 0.0132], ["C", 0.8357, 0.0012, 0.0133], ["C", 0.6674, 0.1684, 0.0134], ["C", 0.8346, 0.5018, 0.0144], ["C", 0.0036, 0.8356, 0.0125], ["C", 0.9987, 0.333, 0.0122], ["Si", 0.1664, 0.6669, 0.0536], ["Si", 0.3337, 0.0007, 0.0534], ["Si", 0.1669, 0.1669, 0.0532], ["Si", 0.3333, 0.5, 0.054], ["Si", 0.5, 0.8335, 0.0539], ["Si", 0.5003, 0.3338, 0.0536], ["Si", 0.6666, 0.6668, 0.0536], ["Si", 0.8339, 0.0004, 0.0535], ["Si", 0.6668, 0.167, 0.0536], ["Si", 0.8335, 0.5002, 0.054], ["Si", 0.0009, 0.8338, 0.0532], ["Si", 0.9993, 0.3328, 0.0532], ["C", 0.1667, 0.5, 0.067], ["C", 0.3333, 0.8333, 0.067], ["C", 0.1667, 1.0, 0.067], ["C", 0.3333, 0.3333, 0.067], ["C", 0.5, 0.6667, 0.067], ["C", 0.5, 0.1667, 0.067], ["C", 0.6667, 0.5, 0.067], ["C", 0.8333, 0.8333, 0.067], ["C", 0.6667, 1.0, 0.067], ["C", 0.8333, 0.3333, 0.067], ["C", 0.0, 0.6667, 0.067], ["C", 0.0, 0.1667, 0.067], ["Si", 0.1667, 0.5, 0.1073], ["Si", 0.3333, 0.8333, 0.1073], ["Si", 0.1667, 1.0, 0.1073], ["Si", 0.3333, 0.3333, 0.1073], ["Si", 0.5, 0.6667, 0.1073], ["Si", 0.5, 0.1667, 0.1073], ["Si", 0.6667, 0.5, 0.1073], ["Si", 0.8333, 0.8333, 0.1073], ["Si", 0.6667, 1.0, 0.1073], ["Si", 0.8333, 0.3333, 0.1073], ["Si", 0.0, 0.6667, 0.1073], ["Si", 0.0, 0.1667, 0.1073], ["C", 0.1667, 0.6667, 0.1208], ["C", 0.3333, 0.0, 0.1208], ["C", 0.1667, 0.1667, 0.1208], ["C", 0.3333, 0.5, 0.1208], ["C", 0.5, 0.8333, 0.1208], ["C", 0.5, 0.3333, 0.1208], ["C", 0.6667, 0.6667, 0.1208], ["C", 0.8333, 0.0, 0.1208], ["C", 0.6667, 0.1667, 0.1208], ["C", 0.8333, 0.5, 0.1208], ["C", 0.0, 0.8333, 0.1208], ["C", 0.0, 0.3333, 0.1208], ["Si", 0.1667, 0.6667, 0.161], ["Si", 0.3333, 0.0, 0.161], ["Si", 0.1667, 0.1667, 0.161], ["Si", 0.3333, 0.5, 0.161], ["Si", 0.5, 0.8333, 0.161], ["Si", 0.5, 0.3333, 0.161], ["Si", 0.6667, 0.6667, 0.161], ["Si", 0.8333, 0.0, 0.161], ["Si", 0.6667, 0.1667, 0.161], ["Si", 0.8333, 0.5, 0.161], ["Si", 0.0, 0.8333, 0.161], ["Si", 0.0, 0.3333, 0.161], ["C", 1.0, 0.5, 0.1743], ["C", 0.1667, 0.8333, 0.1743], ["C", 0.0, 0.0, 0.1743], ["C", 0.1667, 0.3333, 0.1743], ["C", 0.3333, 0.6667, 0.1743], ["C", 0.3333, 0.1667, 0.1743], ["C", 0.5, 0.5, 0.1743], ["C", 0.6667, 0.8333, 0.1743], ["C", 0.5, 1.0, 0.1743], ["C", 0.6667, 0.3333, 0.1743], ["C", 0.8333, 0.6667, 0.1743], ["C", 0.8333, 0.1667, 0.1743], ["Si", 1.0, 0.5, 0.2146], ["Si", 0.1667, 0.8333, 0.2146], ["Si", 0.0, 0.0, 0.2146], ["Si", 0.1667, 0.3333, 0.2146], ["Si", 0.3333, 0.6667, 0.2146], ["Si", 0.3333, 0.1667, 0.2146], ["Si", 0.5, 0.5, 0.2146], ["Si", 0.6667, 0.8333, 0.2146], ["Si", 0.5, 1.0, 0.2146], ["Si", 0.6667, 0.3333, 0.2146], ["Si", 0.8333, 0.6667, 0.2146], ["Si", 0.8333, 0.1667, 0.2146], ["C", 0.1667, 0.6667, 0.2281], ["C", 0.3333, 0.0, 0.2281], ["C", 0.1667, 0.1667, 0.2281], ["C", 0.3333, 0.5, 0.2281], ["C", 0.5, 0.8333, 0.2281], ["C", 0.5, 0.3333, 0.2281], ["C", 0.6667, 0.6667, 0.2281], ["C", 0.8333, 0.0, 0.2281], ["C", 0.6667, 0.1667, 0.2281], ["C", 0.8333, 0.5, 0.2281], ["C", 0.0, 0.8333, 0.2281], ["C", 0.0, 0.3333, 0.2281], ["H", 0.1667, 0.6667, 0.2509], ["H", 0.3333, 0.0, 0.2509], ["H", 0.1667, 0.1667, 0.2509], ["H", 0.3333, 0.5, 0.2509], ["H", 0.5, 0.8333, 0.2509], ["H", 0.5, 0.3333, 0.2509], ["H", 0.6667, 0.6667, 0.2509], ["H", 0.8333, 0.0, 0.2509], ["H", 0.6667, 0.1667, 0.2509], ["H", 0.8333, 0.5, 0.2509], ["H", 0.0, 0.8333, 0.2509], ["H", 0.0, 0.3333, 0.2509], ["O", 0.1816, 0.331, 0.6179], ["O", 0.4727, 0.9738, 0.6183], ["O", 0.4082, 0.6014, 0.7182], ["Ge", 0.0008, 0.8547, 0.7518], ["O", 0.7186, 0.5334, 0.816], ["Ge", 0.8453, 0.1971, 0.7952], ["O", 0.955, 0.4526, 0.7229], ["O", 0.3734, 0.0488, 0.9179], ["Ge", 0.7173, 0.8658, 0.8985], ["O", 0.4808, 0.5131, 0.8629], ["O", 0.3496, 0.1832, 0.9651], ["O", 0.1698, 0.9358, 0.7686], ["Ge", 0.0373, 0.0037, 0.9284], ["O", 0.8113, 0.1457, 0.964], ["Ge", 0.9987, 0.0242, 0.6565], ["O", 0.9865, 0.5047, 0.9651], ["Ge", 0.9073, 0.5046, 0.8851], ["O", 0.311, 0.6536, 0.8589], ["Ge", 0.1816, 0.635, 0.8831], ["O", 0.6329, 0.0328, 0.6644], ["Ge", 0.6681, 0.5116, 0.6351], ["O", 0.515, 0.2449, 0.832], ["O", 0.0423, 0.4569, 0.8936], ["O", 0.3246, 0.6304, 0.6173], ["O", 0.9997, 0.5075, 0.6189], ["O", 0.3337, 0.6609, 0.9662], ["O", 0.7512, 0.4007, 0.8659], ["Ge", 0.457, 0.0631, 0.827], ["O", 0.494, 0.361, 0.9123], ["O", 0.5135, 0.5044, 0.6182], ["O", 0.8716, 0.763, 0.7781], ["O", 0.8054, 0.3118, 0.8147], ["O", 0.1793, 0.3539, 0.9651], ["Ge", 0.331, 0.5093, 0.9517], ["Ge", 0.7537, 0.7315, 0.6853], ["Ge", 0.405, 0.5858, 0.8397], ["O", 0.6235, 0.9457, 0.9145], ["O", 0.2924, 0.9696, 0.6661], ["O", 0.4835, 0.5044, 0.9655], ["Ge", 0.2703, 0.8954, 0.7918], ["O", 0.7076, 0.5578, 0.6711], ["Ge", 0.999, 0.4893, 0.6557], ["O", 0.5041, 0.4222, 0.7163], ["O", 0.3865, 0.7774, 0.6603], ["O", 0.9267, 0.8574, 0.6739], ["Ge", 0.0529, 0.6349, 0.7129], ["Ge", 0.232, 0.8764, 0.9286], ["O", 0.2108, 0.4846, 0.7615], ["Ge", 0.6995, 0.3743, 0.8305], ["O", 0.0686, 0.8645, 0.9176], ["Ge", 0.5722, 0.8571, 0.6513], ["O", 0.6478, 0.2457, 0.7181], ["O", 0.7524, 0.452, 0.7624], ["Ge", 0.3258, 0.1385, 0.6546], ["Ge", 0.2033, 0.1667, 0.7379], ["O", 0.8188, 0.6586, 0.6185], ["O", 0.5269, 0.738, 0.82], ["Ge", 0.2002, 0.3628, 0.7874], ["O", 0.4904, 0.7793, 0.7575], ["O", 0.0433, 0.6666, 0.8687], ["Ge", 0.8035, 0.1689, 0.6548], ["Ge", 0.3571, 0.4366, 0.702], ["O", 0.193, 0.8393, 0.9648], ["Ge", 0.3598, 0.2002, 0.928], ["O", 0.4597, 0.0242, 0.7899], ["Ge", 0.6566, 0.9889, 0.9505], ["O", 0.2286, 0.7153, 0.7257], ["O", 0.0374, 0.6427, 0.6755], ["O", 0.4879, 0.2574, 0.6712], ["O", 0.6647, 0.8418, 0.9658], ["O", 0.1422, 0.4633, 0.665], ["O", 0.1878, 0.1695, 0.918], ["O", 0.6549, 0.8444, 0.6196], ["O", 0.3433, 0.1634, 0.6182], ["O", 0.3833, 0.4578, 0.665], ["Ge", 0.833, 0.506, 0.9515], ["O", 0.8134, 0.2133, 0.7593], ["O", 0.6811, 0.3504, 0.9654], ["O", 0.2667, 0.942, 0.8283], ["O", 0.5561, 0.0061, 0.8474], ["O", 0.3346, 0.1267, 0.7243], ["O", 0.2311, 0.719, 0.7859], ["O", 0.1695, 0.8153, 0.6184], ["O", 0.8902, 0.9862, 0.9103], ["O", 0.3079, 0.4431, 0.8169], ["O", 0.196, 0.2943, 0.7149], ["O", 0.0267, 0.2554, 0.8011], ["O", 0.0256, 0.0161, 0.7366], ["O", 0.6662, 0.3573, 0.62], ["Ge", 0.2727, 0.4799, 0.6406], ["Ge", 0.7936, 0.3447, 0.7412], ["O", 0.8383, 0.176, 0.6186], ["O", 0.7553, 0.0159, 0.8059], ["O", 0.7282, 0.7434, 0.7226], ["O", 0.1761, 0.1447, 0.6666], ["O", 0.572, 0.577, 0.7692], ["Ge", 0.7308, 0.5825, 0.7802], ["Ge", 0.3186, 0.8694, 0.6407], ["Ge", 0.4981, 0.5189, 0.8998], ["O", 0.6542, 0.6842, 0.9081], ["O", 0.8248, 0.5209, 0.9155], ["O", 0.5094, 0.9965, 0.9655], ["O", 0.9954, 0.9958, 0.6199], ["O", 0.2666, 0.7516, 0.9119], ["O", 0.3461, 0.5195, 0.9149], ["Ge", 0.4987, 0.2588, 0.7088], ["O", 0.8371, 0.3377, 0.6663], ["O", 0.0036, 0.0021, 0.9647], ["O", 0.2532, 0.2473, 0.7717], ["O", 0.9153, 0.1138, 0.6705], ["Ge", 0.5623, 0.6797, 0.7409], ["Ge", 0.6393, 0.9129, 0.8334], ["Ge", 0.2984, 0.6715, 0.7557], ["O", 0.9691, 0.7288, 0.7249], ["O", 0.6149, 0.7576, 0.6739], ["O", 0.7282, 0.8864, 0.8618], ["O", 0.8325, 0.6574, 0.9659]]}, "definitions": "The barrier for holes is the channel's valence edge less the insulator's, and that for electrons is the insulator's conduction edge less the channel's. By our own rule, the glass's valence edge passes over one filled level for every 20 anions, which in oxides usually puts it 0.2 to 0.7 eV under the highest, and with nitrogen can put it further. Its conduction edge passes over up to as many empty levels that are spread over fewer than ten atoms.", "run_times": ["r²SCAN and HSE06 on the channel's crystal (8 atoms): 8 s on 16 vCPUs (Intel Xeon).", "melt, quench and vibrations of the glass with PET-MAD, 6 runs (114 atoms): 2,234 to 2,953 s each on 4 vCPUs (AMD EPYC).", "r²SCAN relaxation of the glass in the DFT code, 6 runs (114 atoms): 148 to 634 s each on 16 vCPUs (AMD EPYC, Intel Xeon).", "levels of the glass in the DFT code, once with HSE06 and twice with dielectric-dependent PBE0, 6 runs (114 atoms): 408 to 4,064 s each on 16 vCPUs (AMD EPYC, Intel Xeon).", "melt and quench of the insulator on the channel with PET-MAD, 10 runs (285 atoms): 1,454 to 3,726 s each on 16 vCPUs (AMD EPYC).", "r²SCAN relaxation of the stack in the DFT code, 10 runs (381 atoms): 184 to 346 s each on 16 vCPUs (AMD EPYC)."]}